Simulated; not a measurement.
{"formula": "Al0.246Ga0.754P", "space_group": "F-43m", "property": "random alloy", "of": {"alloy": "Al1-xGaxP", "x": 0.754}, "method": {"name": "r²SCAN on a special quasirandom cell of 130 atoms, at 0 K and without the entropy of mixing; the gap is HSE06's without spin–orbit coupling, self-consistent on one k-point, plus what a dense mesh adds in the end members, and with degenerate band edges averaged", "program": "The DFT code, and icet 4.0 for the arrangement", "known_error": "In our tests on 14 alloys of tetrahedral semiconductors, the gap (with spin–orbit coupling, where that was calculated) was on average 0.2 eV narrower than the measured one (mostly at low temperature); outside the nitrides the bowing was on average 0.1 eV off, and usually too small; and six alloys' interaction parameters lay on average 0.03 eV from those fitted to phase diagrams, usually above."}, "notes": ["A point with no name holds a band edge of an end member, and in the alloy may lie on a valley's slope.", "The gap with spin–orbit coupling is HSE06's, less the 0.02 eV that the coupling takes from the end members' gaps in r²SCAN, in proportion.", "The distances are means over each shared site's 4 nearest atoms.", "Our list of phases has no other structure of this formula, so none was compared.", "Coordinates of k are in the reciprocal axes of the conventional cell."], "values": {"band_gap_eV": 2.28, "band_gap_with_spin_orbit_eV": 2.26, "gap_type": "indirect", "valence_top_at": "Γ", "conduction_bottom_at": "X", "least_direct_gap_at_the_points_calculated_eV": 3.07, "gaps_to_the_conduction_edge_at_other_points_eV": {"near k = (0.85, 0, 0)": 2.31}, "bowing_at_this_x_eV": 0.06, "end_members_gaps_in_this_structure_eV": {"AlP": 2.29, "GaP": 2.26}, "mixing_energy_meV_per_atom": 2.1, "interaction_parameter_eV_per_shared_site": 0.023, "formation_energy_eV_per_atom": -0.578, "density_g_per_cm3": 3.68, "volume_Å3_per_atom": 20.33, "volume_above_vegards_law_percent": 0.0, "mean_nearest_neighbour_distances_Å": {"Al–P": 2.37, "Ga–P": 2.36}}, "structure": {"cell": {"a": 5.459}, "sites": [[{"Al": 0.246, "Ga": 0.754}, "4a", 0, 0, 0], ["P", "4c", 0.25, 0.25, 0.25]], "relaxed_in": "r²SCAN", "starting_structure": "one between the relaxed AlP and GaP, both begun in the structure of AlP, which is a measured one from the Crystallography Open Database"}, "ground_state": {"method": "r²SCAN", "program": "dft", "energy_above_hull_meV_per_atom": 2}, "notes_on_the_results": {"notes": ["The structure is the supercell's average, in AlP's symmetry, and the atoms lie up to 0.01 Å from its sites. A learned potential took the relaxation's first steps, and DFT finished it.", "The formation energy is relative to fcc Al, α-Ga and black P (measured enthalpies start from red P or else from white P, which lies higher)."]}, "run_times": {"this_property": ["The learned potential PET-MAD, first guess at the structure, which DFT may not use, 2 runs (2 atoms): 10 to 13 s each on 4 vCPUs.", "r²SCAN single point, 6 runs (2 atoms): from 2 s (1,024 k-points) to 10 s (520 k-points) on 4 vCPUs, summing to 27 s.", "r²SCAN relaxation, 2 runs (2 atoms, 6×6×6 k-mesh, 4 steps): 4 to 5 s each on 4 vCPUs (Intel Xeon).", "r²SCAN relaxation (130 atoms, 2×2×2 k-mesh, 4 steps): 14 min on 16 vCPUs (Intel Xeon).", "r²SCAN single point with band energies, 9 runs (2 atoms): from 1 s (6×6×6 k-mesh, bands at 27 k-points) to 3 s (65 k-points, bands at 5 k-points) on 4 vCPUs, summing to 22 s.", "r²SCAN single point with band energies (130 atoms, 1 k-point, bands at 7 k-points): 9.4 min on 16 vCPUs (Intel Xeon).", "The learned potential PET-MAD, relaxations of the shaken end members, with the choice of their supercell (130 atoms): 52 s on 4 vCPUs (Intel Xeon).", "HSE06 single point with band energies, 4 runs (2 atoms, bands at 5 k-points): from 15 s (6×6×6 k-mesh) to 75 s (65 k-points) on 16 vCPUs, summing to 2.1 min.", "icet and the learned potential PET-MAD, search for a special quasirandom structure, and its relaxation to start DFT from (130 atoms): 39 s on 4 vCPUs (AMD EPYC).", "r²SCAN+SOC single point with band energies, 2 runs (2 atoms, 65 k-points, bands at 5 k-points): 8 to 9 s each on 4 vCPUs.", "HSE06 single point with unfolded bands (130 atoms, 1 k-point, bands at 3 k-points): 13 min on 32 vCPUs (AMD EPYC).", "Together these used 14 vCPU-hours.", "Its runs, timed or not, include those on its pure end members."]}}